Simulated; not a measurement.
{"formula": "Mn2Al3Si", "space_group": "Fd-3m", "property": "magnetic moments under pressure", "method": {"name": "r²SCAN, from cells of slightly less and more volume with the shape and atoms relaxed, at 0 K", "program": "dft", "known_error": "In our tests of r²SCAN on three strongly magnetic metals, the net moment's fall with pressure was within 12% of the measured one in two of them, but three times too small in YFe₂, and in 29 crystals whose d ln m/d ln V was 1 or more, another meta-GGA found no magnetic order in half, and typically differed by a factor of two in the rest."}, "notes": ["r²SCAN can give V, Cr or Mn moments that are too large, or that the real metal lacks, and may then make it far too soft. In one test, on ten metals in which a third or more of the atoms were of those elements and had at least 1 μB, three bulk moduli were 24 to 43% below the measured ones, and the rest within 18%.", "The remaining notes are on the crystal's structure and ground state.", "r²SCAN can give a metal moments that are too large, or that the real one lacks, and can choose the wrong order."], "caution": "The crystal's structure or ground state is in some doubt; see the notes after the results.", "structure": {"origin_choice": 2, "cell": {"a": 10.984}, "sites": [["Mn", "32e", 0.2132, 0.2132, 0.2132], ["Al", "48f", 0.4281, 0.125, 0.125], ["Si", "16c", 0, 0, 0]], "relaxed_in": "r²SCAN", "starting_structure": "a guess, made by putting other elements into another crystal's structure, and relaxing or resizing it with learned potentials"}, "values": {"log_moment_slope_with_log_volume": 1.83, "hydrostatic_bulk_modulus_GPa": 107}, "ground_state": {"method": "r²SCAN", "program": "dft", "energy_above_hull_meV_per_atom": 57, "magnetic_order": "antiferromagnetic"}, "notes_on_the_results": {"notes": ["With 2% less and more volume (steps of 0.02 in ln V), and the shape and atoms relaxed, in the same magnetic order, the pressure changes by +2.25 and −2.04 GPa, which is a bulk modulus of 107 GPa.", "The integral of the spin density's size, which is 0.96 μB per atom, changes by −3.71% when squeezed and by +3.59% when stretched, so d ln m/d ln V is 1.83.", "The remaining notes are on the crystal's structure and ground state.", "In its magnetic order, a distortion strains the crystal by up to 0.8% and shifts atoms by up to 0.04 Å, which is averaged out in the structure that is given."]}, "run_times": {"this_property": ["r²SCAN relaxation in a fixed cell, 5 runs (48 atoms, 196 k-points, spin-polarised): from 46 s (1 step) to 2.3 min (5 steps) on 16 vCPUs (AMD EPYC), summing to 7.5 min."]}}